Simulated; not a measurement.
{"formula": "NaAg2InCl6", "space_group": "R3", "property": "relaxed structure and formation energy", "method": {"name": "r²SCAN+rVV10", "program": "dft"}, "notes": ["A learned potential took the relaxation's first steps, and DFT finished it. No distortion of lower symmetry was looked for, except any that an order of spins or orbitals brings, so the crystal may be unstable against one.", "The hull is built from a list of measured and predicted phases of these elements, in the same method. Most of those were relaxed by a learned potential and then loosely by DFT, which in a few left the potential's cell as it was.", "In our tests the cohesive energies of 22 transition metals missed by 0.4 eV per atom on average, and a compound carries its elements' errors in proportion.", "A label such as Ag1 counts that element's sites, in the structure's order.", "The formation energy is relative to bcc Na, fcc Ag, fcc In and Cl₂ molecules.", "Our list of phases has no other structure of this formula, so none was compared.", "r²SCAN+rVV10 puts Cu's and Ag's filled d levels too high, so such a compound's gap is typically 1 to 2 eV too narrow, and can close."], "values": {"formation_energy_eV_per_atom": -1.273, "energy_above_hull_meV_per_atom": 12, "cohesive_energy_eV_per_atom": 3.07, "band_gap_eV": 2.47, "gap_is_direct": true, "least_direct_gap_eV": 2.47, "density_g_per_cm3": 3.97, "volume_Å3_per_atom": 23.66, "magnetic_order": "none", "dimensions_of_bonding": 3, "is_polar": true, "nearest_neighbours_Å": {"In–Cl": 2.53, "Ag–Cl": 2.63, "Na–Cl": 2.7}, "neighbours": {"Na": "6 Cl (3 at 2.70 and 3 at 2.80 Å) [NaCl₆ octahedron, angles 86 to 98°]", "Ag1": "6 Cl (3 at 2.63 and 3 at 2.89 Å) [AgCl₆ octahedron, angles 79 to 105°]", "Ag2": "6 Cl (3 at 2.63 and 3 at 2.96 Å) [AgCl₆ octahedron, uneven bonds, angles 72 to 109°]", "In": "6 Cl at 2.53 Å [InCl₆ octahedron, angles 87 to 93°]", "Cl1": "1 In at 2.53 Å, 2 Ag at 2.63 and 2.96 Å and 1 Na at 2.70 Å", "Cl2": "1 In at 2.53 Å, 2 Ag at 2.63 and 2.89 Å and 1 Na at 2.80 Å"}, "shortest_distances_of_other_pairs_Å": {"Na–Ag": 3.61, "Ag–In": 3.7}, "lowest_mixture_of_other_formulas": [{"formula": "AgCl", "space_group": "Fm-3m", "share_of_atoms": 0.4, "formation_energy_eV_per_atom": -0.673, "structure_is_from": "the Materials Project"}, {"formula": "Na3InCl6", "space_group": "P-31c", "share_of_atoms": 0.333, "formation_energy_eV_per_atom": -1.877, "structure_is_from": "the Materials Project"}, {"formula": "InCl3", "space_group": "C2/m", "share_of_atoms": 0.267, "formation_energy_eV_per_atom": -1.461, "structure_is_by_analogy": true}], "energy_above_that_mixture_meV_per_atom": 12}, "structure": {"cell": {"a": 6.771, "c": 17.877}, "sites": [["Na", "3a", 0, 0, 0], ["Ag", "3a", 0, 0, 0.2018], ["Ag", "3a", 0, 0, 0.7145], ["In", "3a", 0, 0, 0.5075], ["Cl", "9b", 0.0059, 0.7057, 0.5935], ["Cl", "9b", 0.0359, 0.3412, 0.097]], "relaxed_in": "r²SCAN+rVV10", "before_relaxation": {"source": "a calculated one from the Alexandria database", "space_group": "R3", "cell": {"a": 6.882, "c": 18.455}, "sites": [["Na", "3a", 0, 0, 0], ["Ag", "3a", 0, 0, 0.2016], ["Ag", "3a", 0, 0, 0.7121], ["In", "3a", 0, 0, 0.5085], ["Cl", "9b", 0.0002, 0.7057, 0.5942], ["Cl", "9b", 0.0327, 0.343, 0.1002]]}}, "notes_on_the_results": {"notes": ["Through its 6 Cl, Na shares a face with 1 Ag, edges with 3 Ag, and corners with 3 Ag and 6 In. Through its 6 Cl, Ag1 shares a face with 1 Na, edges with 3 In, and corners with 3 Na and 6 Ag (Ag–Cl–Ag 120 to 130°). Through its 6 Cl, Ag2 shares a face with 1 In, edges with 3 Na, and corners with 6 Ag (Ag–Cl–Ag 120 to 130°) and 3 In. Through its 6 Cl, In shares a face with 1 Ag, edges with 3 Ag, and corners with 6 Na and 3 Ag.", "No moments survive from a start with parallel spins.", "The band gap is direct, at Γ."], "on_the_method": {"known_error": "On compounds with a large volume per atom in our tests, it missed measured formation enthalpies by 0.06 eV per atom and volumes by 1.7% on average. Its competing phases and elements may have used any of our builds. Put on one zero, their energies agreed within 0.13 meV per atom in nine of ten, but about one magnetic run in fifty ended in another state."}}, "run_times": {"relaxation_and_ground_state": ["The learned potential PET-MAD, first guess at the structure, which DFT may not use (10 atoms): 16 s on 4 vCPUs (AMD EPYC).", "r²SCAN+rVV10 single point, 2 runs (10 atoms): 17 s (50 k-points, spin-polarised) and 19 s (196 k-points) on 4 vCPUs (Intel Xeon).", "r²SCAN+rVV10 relaxation (10 atoms, 50 k-points, 6 steps): 5 s on 16 vCPUs (AMD EPYC).", "r²SCAN+rVV10 single point with band energies, 3 runs (10 atoms, 50 k-points): from 15 s (bands at 3 k-points) to 24 s (bands at 40 k-points) on 4 vCPUs (Intel Xeon), summing to 55 s.", "Together these used 8.5 vCPU-minutes."]}}